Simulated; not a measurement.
{"formula": "MgFeTi(PO4)3", "space_group": "R3c", "property": "surface energy and band edges", "of": {"face": "(1 1 -2 6)", "terminations": ["O (out of 4 O), with 2 O at 0.25 Å, O (out of P2O) at 0.40 Å, 2 Fe at 0.57 Å, PO2 at 0.68 Å, O at 0.82 Å, 2 Mg at 0.97 Å, 2 P (out of P2O) at 1.46 Å, 2 O at 1.74 Å, half a plane of O at 1.87 Å and O at 2.02 Å beneath it as cut", "half a plane of O, with 2 O at 0.29 Å, O (out of P2O) at 0.39 Å, 2 Ti at 0.59 Å, PO3 at 0.75 Å, 2 P (out of P2O) at 1.51 Å, 3 O (out of 4 O) at 1.80 Å and O at 2.02 Å beneath it as cut"]}, "method": {"name": "r²SCAN+U (U = 2.5 eV on Fe and 1.4 eV on Ti) on a slab", "program": "dft"}, "notes": ["The cut isn't flat, but goes round some atoms.", "The cut breaks 6.2 Mg–O (2.12 to 2.16 Å), 3.7 Fe–O (2.07 Å) and 3.7 Ti–O (2.05 Å) bonds per nm², for the two new faces together.", "The slab's two sides differ, so its energy and stress are their means, and any pair of numbers is in the order of the terminations.", "With a U, the d or f electrons at a face may have several states, and no other was sought.", "The slab is bare and stoichiometric. A learned potential (PET-OMat) chose its cut.", "The remaining notes are on the crystal's structure and ground state.", "In our tests on oxides, the gap in r²SCAN with a U missed measured ones by 0.5 eV on average, and was about as often too wide as too narrow.", "r²SCAN+U can choose the wrong magnetic order, or give one to a crystal that really has none."], "caution": "Some of these results are doubtful; see the notes after them.", "values": {"mean_surface_energy_J_per_m2": null, "ionisation_energy_eV": null, "electron_affinity_eV": null}, "structure": {"cell": {"a": 8.553, "c": 20.486}, "sites": [["Mg", "6a", 0, 0, 0.0004], ["Fe", "6a", 0, 0, 0.1425], ["Ti", "6a", 0, 0, 0.3541], ["P", "18b", 0.0383, 0.3702, 0.4139], ["O", "18b", 0.0032, 0.1913, 0.8085], ["O", "18b", 0.0175, 0.1809, 0.4237], ["O", "18b", 0.1447, 0.463, 0.3535], ["O", "18b", 0.166, 0.4824, 0.7397]], "relaxed_in": "r²SCAN+U (U = 2.5 eV on Fe and 1.4 eV on Ti)", "starting_structure": "a calculated one from the Materials Project", "slab": {"atoms": 216, "thickness_A": 16.0, "surface_cell": {"a": 12.01, "b": 14.74, "gamma": 66.3}}}, "ground_state": {"method": "r²SCAN+U", "program": "dft", "energy_above_hull_meV_per_atom": 3, "magnetic_order": "antiferromagnetic"}, "notes_on_the_results": {"notes": ["As cut, the slab has an electric field inside, from a polar cut or from charge that passes between its sides, and it wasn't relaxed. Another termination of this face needn't have one. Such a field tilts a slab's levels, and makes its energy depend on its thickness. So its figures are unreliable, and none is given as a value."], "on_the_method": {"known_error": "None applies, since it gives no value."}}, "run_times": {"this_property": ["The learned potential PET-OMat, first guess at the structure, which DFT may not use (36 atoms): 17 s on 4 vCPUs (AMD EPYC).", "The learned potential PET-OMat, screening and relaxations of candidate slabs, 10 runs: from 9 s (at most 96 atoms) to 25 min (at most 200 atoms, 11 faces) on 16 vCPUs, summing to 54 min.", "r²SCAN+U single point, 18 runs (spin-polarised): from 18 s (36 atoms, 36 k-points) to 43 min (216 atoms, 4 k-points, cell with vacuum) on 16 vCPUs, summing to 3.3 h.", "r²SCAN+U single point, 2 runs (36 atoms, 36 k-points, spin-polarised): 2.2 to 3.0 min each on 4 vCPUs.", "r²SCAN+U single point, 4 runs (spin-polarised, cell with vacuum): from 15 min (180 atoms, 28 k-points) to 43 min (180 atoms, 35 k-points) on 32 vCPUs, summing to 1.7 h.", "r²SCAN+U single point with band energies (36 atoms, 16 k-points, bands at 1 k-point, spin-polarised): 25 s on 4 vCPUs (Intel Xeon).", "HSE06 single point (36 atoms, 16 k-points, spin-polarised): 94 s on 16 vCPUs (Intel Xeon).", "Together these used 123 vCPU-hours.", "These runs were for 6 cuts of its faces together."]}}